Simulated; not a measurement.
{"formula": "PtGa", "space_group": "P2_13", "property": "plasma frequency and Fermi velocity", "method": {"name": "r²SCAN", "program": "The DFT code and BoltzTraP2 26.3.1", "known_error": "In our tests on 28 metals, its plasma frequencies missed the measured ones by 13% in the median and were mostly too high, most of all in the magnets Fe and FeSn, at 1.7 and 2.6 times the measured."}, "notes": ["BoltzTraP2 interpolated the bands from 238 irreducible k-points. The sums over the Fermi surface are at 300 K, without spin–orbit coupling. The plasma frequency is Drude's, unscreened. All electrons are taken to have one mean free path λ, which isn't calculated. Correlations that make electrons heavier are left out.", "The remaining notes are on the crystal's structure and ground state.", "A real form can lie above another if it is made at high pressure or temperature. DFT can also misrank two forms, as r²SCAN puts rutile above anatase, and hcp Co above bcc."], "values": {"plasma_frequency_eV": 3.32, "rms_fermi_velocity_1e5_m_per_s": 5.52, "resistivity_times_mean_free_path_1e-16_ohm_m2": 25.8}, "structure": {"cell": {"a": 4.919}, "sites": [["Pt", "4a", 0.3511, 0.3511, 0.3511], ["Ga", "4a", 0.657, 0.657, 0.657]], "relaxed_in": "r²SCAN", "starting_structure": "a calculated one from the Materials Project"}, "ground_state": {"method": "r²SCAN", "program": "dft", "energy_above_hull_meV_per_atom": 32, "magnetic_order": "none"}, "notes_on_the_results": {"notes": ["The remaining notes are on the crystal's structure and ground state.", "The crystal lies 32 meV per atom above another structure of this formula, one from Alexandria in space group P6_3/mmc."]}, "run_times": {"this_property": ["r²SCAN single point with band energies, 2 runs (8 atoms, 432 k-points): 12 s (bands at 48 k-points) and 26 s (bands at 121 k-points) on 4 vCPUs (AMD EPYC).", "r²SCAN single point with band energies, 3 runs (8 atoms, 432 k-points): from 11 s (bands at 238 k-points) to 15 s (bands at 320 k-points) on 16 vCPUs (AMD EPYC), summing to 40 s.", "BoltzTraP2, band interpolation and Boltzmann transport, 3 runs (8 atoms, 4 bands): from 5 s (48 irreducible k-points) to 6 s (238 irreducible k-points) on 4 vCPUs (AMD EPYC), summing to 16 s.", "Together these used 14 vCPU-minutes."]}}